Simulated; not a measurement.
{"formula": "MgAg6Zn5", "space_group": "Cmmm", "property": "optical response and colour of a metal", "method": {"name": "r²SCAN", "program": "dft", "known_error": "In our tests on 21 metals, its reflectance near 633 nm missed the measured one by 4 percentage points in the median, but by 19 to 28 in copper, TiN and AuAl₂, and in an earlier test by 38 in VN."}, "notes": ["The spectrum is that of independent particles, without local fields or spin–orbit coupling. The free electrons' damping isn't calculated, but taken as 0.1 eV. The transitions between bands are smeared by 0.1 eV, and their lifetimes, which would smooth peaks and dips, are left out.", "A reflectance is a flat surface's at normal incidence, and the colour is that of its mirror reflection in daylight. They and ε are means over polarisations. The film is free-standing and has that mean ε, and the sunlight is AM1.5G. The sphere is far smaller than the wavelength, and a value for a range is a mean over photon energy. The dip is the lowest clear local minimum from 390 to 750 nm, and its place is only rough.", "r²SCAN puts the filled d bands of Ag too high, so any transitions from them begin too low, in a true metal by some tenths of an eV.", "The lowest plasmon is taken as the first energy at which ε₁ rises through zero with an ε₂ under 2, or under 5 if that zero is sharp."], "values": {"unscreened_plasma_energy_of_free_electrons_eV": 8.34, "least_unscreened_plasma_energy_over_polarisations_eV": 8.11, "polarisation_of_plasmon_and_onset": "none, as they are those of the mean ε", "lowest_plasmon_eV": null, "interband_onset_eV": null, "reflectance_percent": {"450 nm": 59, "550 nm": 56, "633 nm": 84, "650 nm": 88}, "permittivity_at_633_nm": {"ε1": -12, "ε2": 3.8}, "dip_in_reflectance": {"wavelength_nm": 530, "reflectance_percent": 55}, "interband_ε2": {"0.5 eV": 62, "0.75 eV": 14, "1 eV": 5.2, "1.25 eV": 2.6, "1.5 eV": 1.6, "2 eV": 3.3, "3 eV": 11, "5 eV": 2.9}, "plasmonic_quality_−ε1/ε2_at_633_nm": 3.0, "colour_CIELAB": {"L*": 83, "a*": 14, "b*": 3, "C*": 14}, "sunlight_absorbed_by_an_opaque_piece_percent": 18, "daylight_through_a_10_nm_film_percent": 43, "width_of_hyperbolic_range_eV": 0.0, "absorption_of_a_small_sphere_in_water_um2_per_um3": {"400 to 700 nm": 22, "700 to 1350 nm": 0.69}, "mean_interband_ε2_from_800_to_2500_nm": 11}, "structure": {"cell": {"a": 4.444, "b": 13.312, "c": 6.429}, "sites": [["Mg", "2a", 0, 0, 0], ["Ag", "4l", 0, 0.5, 0.2581], ["Ag", "8n", 0, 0.1713, 0.2534], ["Zn", "2d", 0, 0, 0.5], ["Zn", "4i", 0, 0.3365, 0], ["Zn", "4j", 0, 0.3363, 0.5]], "relaxed_in": "r²SCAN", "starting_structure": "a calculated one from the Alexandria database"}, "ground_state": {"method": "r²SCAN", "program": "dft", "energy_above_hull_meV_per_atom": 16, "magnetic_order": "none"}, "notes_on_the_results": {"notes": ["The free electrons' plasma energy is 8.34 eV (8.8 along a, 8.1 along b and 8.1 along c). The mean ε₁ first rises through zero at 7.36 eV, but with an ε₂ of 2.0 that is too damped to count as a plasmon. With such a loss a zero counts only if its width is under a fifth of its energy, and this one's width is 5.12 eV. The mean ε has no plasmon up to 22 eV. By axis, the lowest plasmons are: none under 8 eV (a zero at 7.32 eV is too damped) along a, none under 8 eV (a zero at 7.30 eV is too damped) along b and 7.48 eV along c.", "Up to 8 eV, the mean ε₂ of the transitions between bands has a local peak of 11 at 2.6 eV. It is already over 1 at 0.3 eV, the lowest energy that is looked at, so no onset is given.", "At 633 nm, depending on the polarisation, it reflects 85% along a, 86% along b and 82% along c, a contrast of 3 points by the unrounded values.", "Between 0.5 and 5 eV, a small sphere of it in water absorbs with its most prominent peak at 4.76 eV, where its cross-section for each volume is 170 μm² per μm³ and ε is −3.2 + 2.9i. The sphere's plasmon needs ε₁ near −3.5 and a small ε₂.", "From 7.31 eV to 7.48 eV, ε₁ is negative for one polarisation and positive for another. But to count as hyperbolic it has to be larger in size than ε₂ in both, and no such range is 0.05 eV wide. Within that stretch it comes nearest at 7.39 eV, where ε is 0.05 + 2.1i along a, 0.08 + 2.0i along b and −0.07 + 2.0i along c.", "The remaining notes are on the crystal's structure and ground state.", "The crystal's relaxation began in space group C2/m with 12 atoms in the primitive cell, and ended within 0.03 Å of the higher symmetry of space group Cmmm."]}, "run_times": {"this_property": ["r²SCAN single point with independent-particle optics (12 atoms, 320 k-points, 80-point k-mesh for the optics, 153 bands, k·p interpolation between the k-points): 2.7 min on 4 vCPUs (Intel Xeon)."]}}